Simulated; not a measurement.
{"formula": "FePtP", "space_group": "P4/nmm", "property": "altermagnetism and spin splitting", "method": {"name": "r²SCAN", "program": "dft", "known_error": "Its classing of a given order agreed with a second analysis for all 137 antiferromagnets in our tests, so it is as sure as the calculated order and structure."}, "notes": ["In the calculated order, spins are opposed in all of the Fe–Fe pairs at 2.63 Å and in none at 3.72 Å. The real crystal's pattern can be another.", "The values leave out spin–orbit coupling.", "The remaining notes are on the crystal's structure and ground state.", "r²SCAN puts the magnetic metals Cr, Fe and Co too low in energy beside many of their compounds, so one that has been made can seem unstable, most of all where that element is among its competing phases.", "In square sheets of Fe in tetrahedra, r²SCAN gives moments that are too large, and often a gap. Real crystals with such sheets are mostly metals, with smaller moments or, as in FeSe and LiFeAs, no magnetic order.", "r²SCAN can give a metal moments that are too large, or that the real one lacks, and can choose the wrong order."], "structure": {"origin_choice": 2, "cell": {"a": 3.718, "c": 5.683}, "sites": [["Fe", "2a", 0.75, 0.25, 0], ["Pt", "2c", 0.25, 0.25, 0.3899], ["P", "2c", 0.25, 0.25, 0.7868]], "relaxed_in": "r²SCAN", "starting_structure": "a calculated one from the Alexandria database"}, "values": {"is_altermagnet": false, "largest_spin_moment_within_a_sphere_μB": 1.68}, "ground_state": {"method": "r²SCAN", "program": "dft", "energy_above_hull_meV_per_atom": 237, "magnetic_order": "antiferromagnetic"}, "notes_on_the_results": {"notes": ["It isn't an altermagnet, since a translation takes one spin's atoms to the other's, which makes the two spins' bands the same at every k-point. None of the orders that were searched is one."]}}